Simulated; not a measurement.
{"step": "Si(CH3)(N(C(CH3)(NCH3))(CH3))* → SiN(C(CH3)(NCH3))(CH3)* + CH3*", "face": "Cu(111)", "about": "Part of a network of reactions for the thermal atomic layer deposition of Cu on itself. The slab was cut from the crystal at rev-vdW-DF2's lattice (a = 3.608 Å), and is 6.2 Å thick, with its lowest 50% of atoms held. In rev-vdW-DF2's tests of this slab with Cl, CO and an adatom, a finer k-mesh than the energies' moved an energy of adsorption by up to 0.02 eV (1.4%), a wider cell (where the site was the same) by 0.03 eV (2.2%), and more held layers by 0.04 eV (3.0%), where the percentages are of those energies' mean size.", "method": "Plane-wave PAW DFT in our DFT code. rev-vdW-DF2 made the structures and vibrations, from starts that learned potentials proposed, and r²SCAN+rVV10, optB88-vdW and RPBE are single points on those structures. optB88-vdW is close kin to rev-vdW-DF2, so their agreement shows little, and RPBE has no dispersion, so it binds large fragments too weakly. A star marks what is adsorbed. Each fragment is alone in its cell on a clean face, where a film that grows is crowded and rough. Energies are electronic, with no zero-point energy unless they say so. The slab is Cu64, with its lowest 32 atoms held, in a cell of 0.90 nm² by 25 Å, with a dipole correction. Its k-mesh is 2×2 shifted for structures and 4×4 shifted for energies, which are extrapolated from a Gaussian smearing of 0.2 eV. Each energy had a search for lower electronic states. rev-vdW-DF2's also tested for a magnet, and the other methods have spin only where it found one. Wavenumbers are with the slab held still, so by the reduced mass the stretch of a bond to one of its atoms is too low, by up to about half where that atom is much the lighter. Reactants and products are each at their lowest found, and apart, from runs that aren't among those timed here. Atoms count as bonded within 1.22 times the sum of their covalent radii plus 0.1 Å, and hollows of different stacking aren't told apart.", "search": "The learned potential PET-MAD began 18 scans and 40 guesses with the bonds half made, and refined the lowest, which it also tried at 24 other places. Another learned potential climbed from 32 copies of the lowest tops. DFT tried 3 of the lowest paths, and a lower one may exist. Moves between sites and conformers are taken to be faster than the step. One calculator jumped between all these structures, which is the likely cause of any warning on its trajectory's energy.", "known_errors": ["Against 15 barriers of small molecules on Ru, Rh, Ir and NiAl, derived from measurements (three are those of functionals that match molecular beams, one of them RPBE), the mean absolute error was 0.41 eV (46% of the mean size) in rev-vdW-DF2, 0.50 (55%) in r²SCAN+rVV10, 0.35 (39%) in optB88-vdW and 0.16 (18%) in RPBE. On average rev-vdW-DF2 put the 7 from the gas 0.56 eV (77%) too low, the 5 splittings on the surface 0.29 eV (31%) too low and the 3 recombinations 0.28 eV (22%) too high. In rev-vdW-DF2, 29 differences between them of over 0.2 eV (0.87 on average) were 58% off, and 86% had the right sign. So rev-vdW-DF2 missed our pass mark (0.2 eV and 25%, with differences under 50% off and 85% right in sign). RPBE met it. Trends between faces are barely tested. No measured case had a halogen, a precursor or a large ligand, or was on Mo or a silicide.", "A random 162 steps were searched again on PET-MAD alone, about three times as hard and from another seed. In rev-vdW-DF2 its top was over 0.1 eV lower (about 14% of a typical barrier) in 24, and that much higher in 11. Only 10 of the lower ones were converged saddles that lead to the products, and those were at most 0.5 eV lower.", "As a test of the program alone, VASP made r²SCAN+rVV10 single points on the same structures for 1099 steps of smaller fragments without spin. Its barriers differed from our DFT code's by a mean 0.004 eV (0.6% of their mean size), and by at most 0.03."], "outcome": "The top is a saddle that was converged on DFT's forces, with a negative curvature along its mode. DFT relaxations from its two sides gave the structures before and after it. Those could stop at 0.05 eV/Å, so either may be a shelf and no true minimum.", "top_above_the_reactants_eV": {"rev-vdW-DF2": 1.39, "r²SCAN+rVV10": 1.43, "optB88-vdW": 1.41, "RPBE": 1.29, "range": "0.14 eV, 10% of their mean size (0.04 eV without RPBE)"}, "reaction_energy_eV": {"rev-vdW-DF2": 0.88, "r²SCAN+rVV10": 0.77, "optB88-vdW": 0.98, "RPBE": 0.73, "range": "0.25 eV, 30% of their mean size (0.21 eV without RPBE)", "signs": "agree"}, "rates": {"about": "By transition-state theory, at kT/h over the highest in free energy of the top and the two sides, with no tunnelling, diffusion or count of equivalent paths. Where two fragments meet, a constant is per site, and is to be multiplied by both coverages. The adsorbate's atoms vibrate harmonically on a rigid slab, with imaginary modes and those under 50 cm⁻¹ raised to that, which understates the entropy of what is loosely bound.", "°C": [200, 300, 400], "forward": {"rev-vdW-DF2_zero_point_change_to_the_top_eV": -0.02, "rev-vdW-DF2_prefactor_over_the_top_at_300_°C_per_s": "2.3e+12", "log10_rate_constant_per_s": {"rev-vdW-DF2": [-2.3, 0.3, 2.1], "r²SCAN+rVV10": [-2.7, -0.1, 1.8], "optB88-vdW": [-2.5, 0.1, 2.0], "RPBE": [-1.2, 1.2, 2.9], "range": [1.5, 1.3, 1.1], "range_without_RPBE": [0.4, 0.4, 0.3]}}, "backward": {"rev-vdW-DF2_zero_point_change_to_the_top_eV": 0.01, "rev-vdW-DF2_prefactor_over_the_top_at_300_°C_per_s": "3.2e+12", "log10_rate_constant_per_s": {"rev-vdW-DF2": [6.9, 7.9, 8.6], "r²SCAN+rVV10": [5.3, 6.6, 7.5], "optB88-vdW": [7.7, 8.6, 9.2], "RPBE": [6.4, 7.4, 8.2], "range": [2.4, 2.0, 1.7], "range_without_RPBE": [2.4, 2.0, 1.7]}}}, "in_rev-vdW-DF2": {"apart": {"Si(CH3)(N(C(CH3)(NCH3))(CH3))*": "N to 1 Cu; Si to 3 Cu", "CH3*": "C to 3 Cu", "SiN(C(CH3)(NCH3))(CH3)*": "N to 1 Cu; Si to 4 Cu"}, "along_the_path": {"before": {"eV_against_the_top_on_the_structures_mesh": -1.4, "parting_Si16–C17_Å": 1.89, "bonded": "N to 1 Cu; Si to 3 Cu"}, "top": {"eV_against_the_top_on_the_structures_mesh": 0.0, "parting_Si16–C17_Å": 2.84, "bonded": "N to 1 Cu; Si to 4 Cu; C to 1 Cu"}, "after": {"eV_against_the_top_on_the_structures_mesh": -0.39, "parting_Si16–C17_Å": 4.87, "bonded": "N to 1 Cu; Si to 4 Cu; C to 3 Cu"}}, "at_the_top": {"bonds_to_the_slab_Å": {"N5–Cu(s)": [2.12], "Si16–Cu(s)": [2.19, 2.21, 2.33, 2.55], "C17–Cu(s)": [2.07]}, "own_bonds_Å": {"C1–N5": 1.46, "N5–C6": 1.31, "C6–C7": 1.5, "C6–N11": 1.38, "N11–C12": 1.47, "N11–Si16": 1.77}, "bader_charge_e": 0.1, "bader_charges_e": {"C1": 0.32, "N5": -1.12, "C6": 1.02, "C7": 0.02, "N11": -1.44, "C12": 0.33, "Si16": 1.09, "C17": -0.26}, "work_function_eV": {"clean": 5.02, "with_it": 3.23}, "d_band_centre_of_the_bonded_atoms_when_clean_eV": -2.44, "largest_move_of_a_slab_atom_Å": 0.48, "wavenumbers_cm-1": "113i 40 55 73 87 96 115 145 154 162 181 199 228 237 256 306 345 368 404 466 531 559 609 643 670 827 957 1004 1024 1074 1093 1103 1107 1126 1179 1317 1355 1375 1376 1399 1408 1417 1419 1429 1446 1448 1460 1557 2887 2912 2924 2935 2956 2970 2978 2984 3003 3021 3052 3083", "structure_Å": "C1 0.00 0.00 3.00; H2 0.78 0.35 2.30; H3 0.44 0.00 4.01; H4 -0.83 0.73 2.96; N5 -0.43 -1.33 2.58; C6 -0.94 -2.15 3.46; C7 -1.38 -1.73 4.84; H8 -0.85 -2.30 5.62; H9 -1.23 -0.67 5.02; H10 -2.45 -1.94 4.96; N11 -1.12 -3.47 3.13; C12 -2.09 -4.29 3.86; H13 -2.17 -5.26 3.37; H14 -1.78 -4.46 4.90; H15 -3.09 -3.83 3.84; Si16 -0.54 -3.97 1.53; C17 -0.20 -6.66 2.39; H18 0.13 -5.92 3.14; H19 0.59 -7.42 2.33; H20 -1.14 -7.14 2.71; Cu(s) -0.44 -1.65 0.48; Cu(s) -0.47 -6.03 0.44; Cu(s) -1.93 -3.78 -0.16; Cu(s) 1.00 -3.75 -0.04"}}, "run_times": ["a search for a fragment's poses with the learned potential PET-MAD (84 atoms): 832 s on 16 vCPUs (AMD EPYC).", "a search for a step's saddles with the learned potential PET-MAD (84 atoms): 789 s on 16 vCPUs (AMD EPYC).", "rev-vdW-DF2 search for a saddle and its ends in our DFT code, with the learned potential PET-MAD choosing the steps, 2 runs (84 atoms): 958 to 988 s each on 16 vCPUs (AMD EPYC).", "rev-vdW-DF2 relaxation of a slab in our DFT code (64 atoms): 33 s on 16 vCPUs (AMD EPYC).", "rev-vdW-DF2 single point on a slab in our DFT code, with a search for lower electronic states, 3 runs (64 to 84 atoms): 22 to 346 s each on 16 vCPUs (AMD EPYC, Intel Xeon).", "r²SCAN+rVV10 single point on a slab in our DFT code, with a search for lower electronic states, 2 runs (64 to 84 atoms): 210 to 211 s each on 16 vCPUs (AMD EPYC).", "optB88-vdW single point on a slab in our DFT code, with a search for lower electronic states, 2 runs (64 to 84 atoms): 73 to 108 s each on 16 vCPUs (AMD EPYC, Intel Xeon).", "RPBE single point on a slab in our DFT code, with a search for lower electronic states, 2 runs (64 to 84 atoms): 50 to 72 s each on 16 vCPUs (AMD EPYC).", "searches for saddles and their ends with a learned potential, and not DFT (84 atoms): 36 s on one shared H100.", "rev-vdW-DF2 force constants of an adsorbate by finite differences in our DFT code, 4 runs (84 atoms): 347 to 503 s each on 16 vCPUs (AMD EPYC)."]}